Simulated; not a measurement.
{"formula": "InTiVCl6", "space_group": "C2/c", "property": "magnetic ground state among collinear orders", "method": {"name": "r²SCAN+U+rVV10 (U = 1.4 eV on Ti and 1 eV on V)", "program": "dft", "known_error": "On oxides and halides with a U in our tests, it told rightly whether a magnet has a net moment or is an antiferromagnet in 158 of 184, missed measured ordered moments by 0.3 μB on average, and gave an order to 10 of 11 that really have none. Its competing phases and elements may have used any of our builds. Put on one zero, their energies agreed within 0.13 meV per atom in nine of ten, but about one magnetic run in fifty ended in another state."}, "notes": ["The moments are spins alone, and a site's is that within a sphere whose radius is about 0.4 of its atom's shortest bond.", "The crystal's structure is within 0.1 Å of space group P-31c.", "In our tests on five chlorides and bromides, the gap in r²SCAN with a U was up to 1.5 eV too narrow.", "With a U, an order of the d orbitals can distort a crystal far more than it really does."], "caution": "Some of these results are doubtful; see the notes after them.", "structure": {"cell": {"a": 6.389, "b": 11.056, "c": 13.727, "beta": 90.06}, "sites": [["In", "4a", 0, 0, 0], ["Ti", "4e", 0, 0.3349, 0.25], ["V", "4e", 0, 0.6691, 0.25], ["Cl", "8f", 0.1327, 0.4991, 0.3516], ["Cl", "8f", 0.1787, 0.1869, 0.3513], ["Cl", "8f", 0.1879, 0.1823, 0.8532]], "relaxed_in": "r²SCAN+U+rVV10 (U = 1.4 eV on Ti and 1 eV on V)", "starting_structure": "a calculated one from the Alexandria database"}, "values": {"magnetic_order": "antiferromagnetic", "kind_of_order_is_decided_in_this_method": true, "net_moment_μB_per_formula_unit": 0.0, "site_moments_μB": {"Ti": [0.86, -0.86], "V": [2.47, -2.47]}, "list_of_orders": [{"order": "the ground state's order (spins opposed in none of the Ti–V pairs at 3.69 Å, all at 3.71 Å and none at 6.84 Å)", "energy_meV_per_magnetic_atom": -1.3}, {"order": "spins opposed in none of the Ti–V pairs at 3.69 Å, all at 3.71 Å and half at 6.84 Å", "energy_meV_per_magnetic_atom": -1.2}, {"order": "spins opposed in none of the Ti–V pairs at 3.69 Å, all at 3.71 Å and all at 6.84 Å", "energy_meV_per_magnetic_atom": -1.1}, {"order": "parallel spins", "energy_meV_per_magnetic_atom": 0}, {"order": "spins opposed in all of the Ti–V pairs at 3.69 Å, all at 3.71 Å and none at 6.84 Å", "energy_meV_per_magnetic_atom": 4.8}]}, "ground_state": {"method": "r²SCAN+U+rVV10", "program": "dft", "energy_above_hull_meV_per_atom": 23}, "notes_on_the_results": {"notes": ["By their coarse meshes of k-points, the list's energies can be several meV off.", "The crystal's relaxation began in space group P-31c with 18 atoms in the primitive cell, and didn't keep that symmetry.", "Spins are opposed in 1/3 of the Ti–V pairs at 3.69 Å. The spins form (010) layers 1.8 to 3.7 Å apart, two up and two down.", "This is the lowest state found from 20 collinear starts. The list's distances and energies, per Ti or V atom, are from rougher runs with fewer k-points, on the structure relaxed from parallel spins. With the two compared states relaxed and with the full k-points, this state lies 1.4 meV per Ti or V atom below parallel spins. The list leaves out further states, from +0.2 up.", "The electrons with a U may settle in several states, and this is the lowest that a search found in this cell. The orbitals with a U have less symmetry than the starting structure, and the atoms were free to follow."]}}